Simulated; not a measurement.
{"film": "amorphous In–Ga–Zn oxide (In:Ga:Zn = 5:1:6)", "atoms_in_a_cell": {"In": 30, "Ga": 6, "Zn": 36, "O": 90}, "method": "Plane-wave PAW calculations in our DFT code, on periodic amorphous cells of about 72 metal atoms, which a learned potential quenched and r²SCAN relaxed. The other methods are single points there, and the nuclei are at rest. DD-PBE0 has 1/ε∞ of exact exchange, and HISS is a double range-separated hybrid. DD-RSH-CAM has Thomas and Fermi's range here, counting the d shells, which isn't fitted to ε(q) as the published method's is. In the gaps that share is 0.256 and that range 1.28 Å⁻¹, while for ε∞ DD-PBE0's share is 1.11 over r²SCAN's ε∞ of the cell. The structures are from the one k-point (¼, ¼, ¼), and the levels and masses from a 2×2×2 mesh that includes Γ. Permittivities are by perturbation theory, with the field on a shifted 2×2×2 mesh. The middle of the smooth cutoff is at 540 eV, or 510 in the hybrids and 570 in TASK, and the ageing's trials were at 330.", "film's_making": "The film is modelled by 7 cubic, periodic and stoichiometric cells of 162 atoms, with no surface and no hydrogen of their own. A learned potential cooled each from a melt, at 10 K/ps from 1,900 to 700 K, at no pressure. 1 more of this film's cells was dropped for beginning to crystallise. r²SCAN relaxed the cells to zero pressure, though a cube keeps a shear stress of about 1 GPa, and aged them: it put a vacancy (neutral, and +2) or a proton at each O, or a hydride beside each metal atom, relaxed, undid that and relaxed again, and kept any form that was over 0.04 eV lower with no O–O or metal–metal bond. A wider search can still find lower ones. A sputtered or ALD film isn't made so, and its structure may differ.", "definitions": "The gap is from the highest filled level to the lowest empty one. The former is a localised tail state, so it isn't a Tauc gap. An edge's zero is the electrostatic potential within 0.5 Å of the O nuclei, less the free atom's, as a mean. It depends on the PAW datasets, so only changes between films in one method mean anything. Those aren't band offsets, since the zero moves with O's neighbours, as a core level does. The mass is the mean of three at the conduction band's minimum, with no carriers. The ions' part is harmonic and at fixed strain, and one soft mode can raise it greatly, so a film's is its cells' median. A metal atom is bonded to each O within 2.65 Å for In, 2.4 for Ga and 2.5 for Zn. The number of atoms that a state is spread over is the inverse of the sum of their shares' squares. Bragg strength is the mean of the three largest |⟨exp(ik·r)⟩|², and crystal-like atoms are counted by Steinhardt's q₆, each for the more ordered of the cations and the anions. A cell that passed 0.35 or 25% was dropped.", "known_errors": "In one cell of InGaZnO₄, Γ alone gave gaps within 0.05 eV (1.1%) of this mesh's in r²SCAN, TASK, HSE06, PBE0, DD-RSH-CAM and G₀W₀, and finer meshes raised r²SCAN's ε∞ by 0.4%. G₀W₀'s gap there, at Γ, was 21% wider from HSE06 than from r²SCAN. Before any ageing, eight cells of InGaZnO₄ that were three times as large had mean gaps at Γ 11 ± 4% narrower in r²SCAN and 7 ± 2% in HSE06 than eight of this size (with standard errors). So the gap isn't converged in size, probably since a larger cell holds a deeper tail state. In r²SCAN those cells were 1.3 ± 0.8% denser, and their mean bonds 0.1 to 0.2% longer. For ten cells drawn at random across the films, r²SCAN in VASP (at 600 eV, with its own PAW datasets) gave gaps at Γ 1.2 to 2.7% narrower than our DFT code's, and pressures of 0.8 to 1.1 GPa, which our DFT code's stiffnesses turn into 0.8 to 1.2% more volume. With harder datasets, at 750 eV and Γ alone, one of them had −0.6 GPa.", "lab_check": "Against measured films, r²SCAN's densities of InGaZnO₄, In₂O₃ and Ga₂O₃ were 2.3% off and the peaks of six bond lengths 0.9% (root mean squares), within our bars of 5 and 2%. Ten measured gaps, of eight compositions from In:Ga:Zn 1:0:1 to Ga₂O₃, were compared with the nearest of ours. On average HSE06's were 21% too narrow, which misses our bar of 15%, r²SCAN's 56%, TASK's 25% and those of G₀W₀ on r²SCAN 6%, while HISS's were 8% too wide, DD-PBE0's 9% and DD-RSH-CAM's 34%. A measured gap is an extrapolated onset, which leaves out the tail states that set these. HSE06's changes with composition were off by 18% of the measured changes (0.14 eV), within our bar of 50%. With no bar set, for InGaZnO₄ and Ga₂O₃ the root of DD-PBE0's ε∞ was 3 to 5% under the refractive index at 620 to 980 nm, and that ε∞ with the ions' part was 1 and 10% over the static permittivity. The masses and edges weren't checked.", "cell": 5, "structure_in_r²SCAN": {"cube's_side_Å": 12.7801, "positions_Å": ["In 12.056 4.469 6.065", "In 9.786 9.236 11.157", "In 10.663 6.355 10.488", "In 2.350 12.367 12.558", "In 8.877 1.020 1.202", "In 2.694 10.204 9.948", "In 4.936 5.815 3.698", "In 2.108 11.768 7.207", "In 5.683 11.591 1.363", "In 12.474 3.906 10.500", "In 9.270 1.606 5.328", "In 1.525 6.682 3.388", "In 2.835 3.330 4.370", "In 4.285 1.377 7.194", "In 10.895 7.800 7.433", "In 1.959 6.676 7.355", "In 3.727 12.378 3.851", "In 5.605 9.186 3.406", "In 7.465 1.001 8.079", "In 8.600 9.836 1.785", "In 1.585 2.827 7.780", "In 6.368 3.710 5.753", "In 11.684 6.257 0.753", "In 4.513 6.902 10.643", "In 8.973 4.245 8.297", "In 6.502 9.385 11.560", "In 12.087 9.374 2.393", "In 7.209 8.920 6.050", "In 9.390 3.912 3.395", "In 7.112 5.285 10.854", "Ga 11.564 11.561 12.450", "Ga 0.666 11.633 4.503", "Ga 4.999 2.039 2.724", "Ga 0.851 9.074 12.408", "Ga 11.043 6.689 3.988", "Ga 8.889 11.695 6.367", "Zn 0.446 8.930 5.782", "Zn 11.749 11.929 7.133", "Zn 10.558 9.823 5.087", "Zn 3.323 8.966 5.711", "Zn 7.326 12.451 3.919", "Zn 3.035 4.522 10.265", "Zn 1.137 1.206 2.734", "Zn 7.095 0.229 11.379", "Zn 1.574 2.973 0.007", "Zn 4.683 1.660 12.520", "Zn 6.868 4.041 1.284", "Zn 4.483 8.000 0.841", "Zn 7.362 10.681 9.083", "Zn 4.814 8.813 8.414", "Zn 9.170 2.470 10.673", "Zn 0.226 0.107 9.854", "Zn 1.000 7.005 10.335", "Zn 8.822 6.093 6.067", "Zn 9.850 12.295 9.655", "Zn 1.909 5.989 0.185", "Zn 2.450 10.077 2.165", "Zn 7.816 7.535 8.843", "Zn 12.411 1.608 5.122", "Zn 2.666 1.471 10.104", "Zn 9.765 3.956 0.331", "Zn 4.892 12.413 9.947", "Zn 12.644 3.988 2.697", "Zn 8.171 6.972 0.187", "Zn 5.114 11.173 6.848", "Zn 11.025 2.002 8.164", "Zn 12.541 9.569 8.894", "Zn 11.786 1.432 0.234", "Zn 10.702 12.276 3.077", "Zn 5.335 6.295 7.238", "Zn 7.831 6.710 3.236", "Zn 5.526 3.049 9.616", "O 5.654 0.345 3.144", "O 3.474 6.919 12.489", "O 10.570 3.358 9.547", "O 5.059 4.776 10.646", "O 11.405 0.225 8.759", "O 12.461 5.790 9.637", "O 1.851 7.582 5.245", "O 8.052 4.990 12.714", "O 0.858 11.212 8.929", "O 6.511 7.198 11.742", "O 8.623 11.804 8.166", "O 3.580 10.468 8.064", "O 10.956 8.324 9.551", "O 2.988 2.671 6.264", "O 8.528 3.006 1.713", "O 3.147 1.573 3.058", "O 8.704 7.780 7.101", "O 3.905 12.501 5.900", "O 2.668 6.347 9.527", "O 9.027 0.488 3.271", "O 7.550 5.012 6.974", "O 5.613 12.691 8.143", "O 3.107 12.117 10.619", "O 0.186 12.720 11.920", "O 0.665 2.208 9.751", "O 4.188 10.636 2.762", "O 6.719 7.673 4.504", "O 2.497 0.790 8.229", "O 2.706 1.675 12.041", "O 5.536 9.584 0.608", "O 10.854 4.579 1.972", "O 7.250 0.019 0.480", "O 0.336 8.044 7.620", "O 5.120 9.771 5.376", "O 6.368 9.799 7.708", "O 8.408 9.963 12.550", "O 6.009 2.544 7.537", "O 7.599 0.180 5.835", "O 4.385 7.628 2.736", "O 8.004 7.897 1.816", "O 12.472 5.561 4.280", "O 7.608 3.476 9.870", "O 12.345 0.277 3.633", "O 12.409 2.543 6.904", "O 10.693 11.105 10.909", "O 0.804 2.850 3.991", "O 4.176 12.751 0.652", "O 5.034 5.330 5.727", "O 1.134 4.818 7.063", "O 3.802 7.674 7.166", "O 11.151 7.944 5.310", "O 5.018 3.205 4.138", "O 0.343 2.309 1.258", "O 9.136 2.208 7.434", "O 3.443 3.043 9.144", "O 10.808 3.011 4.743", "O 7.040 10.733 2.865", "O 11.217 4.828 11.983", "O 1.257 8.556 2.293", "O 6.365 11.314 10.641", "O 11.195 7.507 2.362", "O 1.810 11.881 3.031", "O 1.096 9.004 10.528", "O 10.042 7.381 12.238", "O 1.902 10.380 5.607", "O 8.792 5.985 9.652", "O 11.309 10.028 7.119", "O 7.960 3.048 4.643", "O 10.772 12.623 0.975", "O 1.599 4.471 11.636", "O 4.470 9.009 10.377", "O 9.363 5.906 4.206", "O 0.506 12.647 6.078", "O 2.121 10.300 0.185", "O 8.416 0.784 10.075", "O 12.379 10.138 4.339", "O 10.268 10.370 2.842", "O 8.677 10.218 5.352", "O 2.968 5.185 3.471", "O 5.386 2.805 1.120", "O 12.072 9.903 0.316", "O 10.389 12.620 5.820", "O 10.519 5.537 7.094", "O 0.421 7.271 12.342", "O 5.503 1.398 10.769", "O 10.045 2.084 12.382", "O 8.029 9.071 9.999", "O 6.678 5.253 2.760", "O 5.932 6.972 8.872", "O 0.771 5.527 1.686"], "greatest_shear_stress_from_being_held_cubic_GPa": 0.9}, "network_in_r²SCAN": {"percent_of_atoms_by_their_number_of_bonds": {"In": {"4": 3, "5": 63, "6": 33}, "Ga": {"4": 83, "5": 17}, "Zn": {"3": 8, "4": 61, "5": 31}, "O": {"3": 27, "4": 73}}, "bonds'_quartiles_Å": {"In–O": [2.098, 2.149, 2.21], "Ga–O": [1.833, 1.855, 1.884], "Zn–O": [1.948, 2.002, 2.06]}, "percent_of_linked_polyhedra_that_share": {"a corner": 81, "an edge": 19, "a face": 1}, "radius_of_a_cell's_widest_void_to_the_nuclei_Å": 2.5, "Bragg_strength": 0.21, "percent_of_crystal-like_atoms": 4, "mean_Bader_charges_e": {"In": 1.92, "Ga": 1.92, "Zn": 1.3, "O": -1.29}}, "edge_states_in_HSE06": {"highest_filled": {"atoms_that_it_is_spread_over": 20, "percent_on": {"In": 4, "Ga": 0, "Zn": 12, "O": 84}}, "lowest_empty": {"atoms_that_it_is_spread_over": 143, "percent_on": {"In": 26, "Ga": 3, "Zn": 22, "O": 49}}}, "warnings_on_these_values": ["permittivities: soft_polar_mode"], "values": {"gap, in eV": {"r²SCAN": 1.11, "TASK": 2.02, "HSE06": 2.16, "HISS": 3.03, "DD-PBE0": 2.91, "DD-RSH-CAM": 3.69, "G₀W₀ on r²SCAN": 2.55}, "valence edge against a reference at the O atoms, in eV": {"r²SCAN": -10.2, "TASK": -10.72, "HSE06": -11.0, "HISS": -12.0, "DD-PBE0": -11.45, "DD-RSH-CAM": -12.28}, "conduction edge against a reference at the O atoms, in eV": {"r²SCAN": -9.1, "TASK": -8.7, "HSE06": -8.84, "HISS": -8.96, "DD-PBE0": -8.54, "DD-RSH-CAM": -8.58}, "electron's effective mass, in m₀": {"r²SCAN": 0.21, "TASK": 0.267, "HSE06": 0.241}, "optical permittivity ε∞": {"r²SCAN": 4.34, "DD-PBE0": 3.86}, "ions' part of the static permittivity": {"r²SCAN": 9.5}, "density, in g/cm³": {"r²SCAN": 6.09}, "mean In–O bond, in Å": {"r²SCAN": 2.167}, "mean Ga–O bond, in Å": {"r²SCAN": 1.871}, "mean Zn–O bond, in Å": {"r²SCAN": 2.014}, "mean number of bonds of In": {"r²SCAN": 5.3}, "mean number of bonds of Ga": {"r²SCAN": 4.17}, "mean number of bonds of Zn": {"r²SCAN": 4.22}, "mean number of bonds of O": {"r²SCAN": 3.73}}, "ageing_in_r²SCAN": {"trials": 342, "of_which_lowered_the_cell": 0, "lower_forms_taken": 0, "each_cell's_fall_in_energy_eV": [0.0], "like_trials_afterwards_at_random_sites": 24, "falls_of_over_0.04_eV_in_those": []}, "note_on_the_runs": "A run of the ageing, or of its test, holds dozens to hundreds of relaxations, of which only the longest gives the steps and atoms below. A figure in a warning there is one run's.", "run_times": ["anneals by molecular dynamics, and relaxations with a learned potential, and not DFT, 7 runs (162 atoms): 118 to 1,031 s each on one shared H100.", "r²SCAN relaxation of the atoms and the volume, in our DFT code (162 atoms): 13 s on one H200.", "r²SCAN relaxations that age the cell, in our DFT code, 2 runs (161 to 163 atoms): 39 to 1,215 s each on one H200.", "permittivities by perturbation theory, in r²SCAN and then DD-PBE0, in our DFT code (162 atoms): 160 s on one H200.", "single points in r²SCAN, TASK, HSE06, HISS, DD-PBE0, DD-RSH-CAM, with the search for lower states, in our DFT code (162 atoms): 202 s on one H200.", "G₀W₀ on r²SCAN, in our DFT code (162 atoms): 37 s on one H200.", "effective masses by perturbation theory, in r²SCAN, TASK and HSE06, in our DFT code (162 atoms): 26 s on one H200.", "r²SCAN relaxations that test the cell's ageing, in our DFT code (161 atoms): 125 s on one H200."]}